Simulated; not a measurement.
{"formula": "YP5O14", "space_group": "C2/c", "property": "point defect", "of": {"defect": "Cl on O's site", "site": ["O", "8f", 0.0769, 0.0655, 0.087]}, "method": {"name": "r²SCAN supercell at one k-point, searched from several starting structures in PBEsol, corrected for its size, and set against HSE06's band edges", "program": "VASP 6.6.1, with our DFT code for the band edges and the permittivity, and pydefect 0.10.1 for the correction"}, "notes": ["Charges from +1 to −1 were calculated, in a supercell of 80 atoms whose images lie 9.1 Å apart. There, at one mean-value k-point, away from Γ, VASP relaxed 13 defect structures with PBEsol, and then, with r²SCAN, the best at each charge that the defect held. A relaxation stops, often at its first step in the second functional, once it is predicted to gain under 4 meV more in the first or 8 meV in the second, and that gain is counted. One that runs out of steps may have up to 50 meV left. The size correction (after Kumagai and Oba) uses a static permittivity of 5.6 to 6.1 by axis. Of three sites it is on the one that is lowest at a charge of +1, by 0.30 and 1.63 eV in PBEsol. Its other charges were started only there, and on another site its levels may differ. Of the 14 sites that O has, only three were calculated.", "The remaining notes are on the crystal's structure and ground state.", "The gap in r²SCAN is typically 20 to 30% too narrow, by our tests."], "caution": "Some of these results are doubtful; see the notes after them.", "structure": {"cell": {"a": 12.919, "b": 12.791, "c": 12.467, "beta": 91.43}, "sites": [["Y", "4e", 0, 0.0201, 0.25], ["Y", "4e", 0, 0.4684, 0.25], ["P", "8f", 0.0239, 0.3486, 0.5336], ["P", "8f", 0.146, 0.034, 0.9996], ["P", "8f", 0.1488, 0.1683, 0.6029], ["P", "8f", 0.1779, 0.2483, 0.2605], ["P", "8f", 0.1823, 0.3632, 0.8906], ["O", "8f", 0.0239, 0.3983, 0.4273], ["O", "8f", 0.0602, 0.4028, 0.6327], ["O", "8f", 0.0769, 0.0655, 0.087], ["O", "8f", 0.0855, 0.2393, 0.5223], ["O", "8f", 0.0899, 0.1287, 0.693], ["O", "8f", 0.0918, 0.3019, 0.9437], ["O", "8f", 0.113, 0.038, 0.8863], ["O", "8f", 0.1161, 0.1549, 0.2844], ["O", "8f", 0.1291, 0.3491, 0.2322], ["O", "8f", 0.1527, 0.4516, 0.8219], ["O", "8f", 0.1935, 0.0822, 0.5273], ["O", "8f", 0.2419, 0.2731, 0.8348], ["O", "8f", 0.2441, 0.2375, 0.636], ["O", "8f", 0.2496, 0.3966, 0.9916]], "relaxed_in": "r²SCAN", "starting_structure": "a calculated one from the Materials Project"}, "values": {"host_band_gap_eV": 7.5, "stable_charges": [1, -1], "transition_levels": [{"charges": "+1/-1", "above_valence_band_eV": 4.08, "below_conduction_band_eV": 3.42}], "formation_energy_with_fermi_level_at_valence_band_top_eV": {"+1": -2.0, "0": 2.54, "-1": 6.17}, "formation_energy_with_fermi_level_in_mid_gap_eV": 1.75, "growth_for_these_energies": {"favours_the_defect": "most", "chemical_potentials_from_elements_at_0_K_eV": {"Cl": -1.2, "O": -3.05}, "in_equilibrium_with": ["Cl₂ gas at 1000 K and 1 bar", "elemental P", "solid YP₃O₉ from the Materials Project"]}, "capture_of_a_carrier": {"charge_before": 0, "captures": "electron", "zero_phonon_line_eV": 3.87, "relaxation_energy_eV": 2.83, "mean_phonon_energy_meV": 56, "huang_rhys_factor": 50.7, "classical_barrier_to_nonradiative_capture_eV": 0.1, "emission_peak_if_radiative_eV": null, "emission_width_at_300_K_eV": null}}, "ground_state": {"method": "r²SCAN", "program": "our DFT code", "energy_above_hull_meV_per_atom": 0, "magnetic_order": "none"}, "notes_on_the_results": {"notes": ["Aligned by the mean electrostatic potential, HSE06's valence-band top lies 0.85 eV below r²SCAN's, and its conduction-band bottom 0.41 eV above r²SCAN's, whose gap is 6.24 eV with the supercell's settings. Unless it is said below, a deep level stays put while those edges move, so its depth changes by that edge's shift.", "The level (+1/−1) takes more than one electron at once (negative U), and there the charge 0 lies 0.45 eV higher.", "At a charge of +1, it has 1 P at 1.97 Å, where O had 1 P at 1.48 Å, and lies 0.6 Å off the site. At a charge of −1, it has 1 Y at 2.56 Å and 7 O at 2.86 to 3.08 Å, where O had 1 P at 1.48 Å, 1 Y at 2.36 Å and 5 O at 2.52 to 3.21 Å (of which 1 P is now 3.42 Å away), and lies 0.7 Å off the site, and one P atom has moved 1.6 Å away from the defect's site.", "At a charge of 0 the defect can capture an electron from the conduction-band bottom, which frees 3.87 eV. The atoms then move, by 7.9 amu^½ Å in mass-weighted distance, and give 2.83 eV to phonons, so the emission peaks at 1.04 eV. Of that relaxation, 0.39 eV is the correction for the cell's size, mostly for the ions' polarisation beyond it. The motion and its forces are only those within the cell. By the forces that set off that motion, the phonons' mean energy is 56 meV, and so the Huang–Rhys factor is 51. That makes the band 0.93 eV wide at half its height in the cold, and 1.05 eV at 300 K. The two states' parabolas cross 0.10 eV up, which is the classical barrier to capture without light. Any error in HSE06's gap passes into these energies. This capture is at the level (0/−1), 3.63 eV above the valence-band top and 3.87 eV below the conduction-band bottom. That isn't among the levels above, since the state at a charge of 0 misses being stable by 0.45 eV where it comes nearest. In that state, with one unpaired electron and 85% of the atoms' spin on one P, one Cl and one O, it has 1 P at 2.31 Å, 1 O at 2.75 Å and 1 Y at 2.83 Å, where O had 1 P at 1.48 Å and 1 Y at 2.36 Å, and lies 0.9 Å off the site. Stiff modes rule the phonons' mean energy, so the Huang–Rhys factor is a lower bound. By these energies so much of what the capture frees goes to phonons that it would hardly give light, so its peak and width are only for information. The electron is taken from its band's edge, though by this method it first traps itself in this crystal, by 1.97 eV, which would lower the zero-phonon line by as much. In our tests in GaN, this method's emission peaks were 0.15 to 0.9 eV too low.", "Cl₂ and O₂ are taken as no richer than at 1000 K and 1 bar, and all else is at 0 K. With the Fermi level less than 2.00 eV above the valence-band top, or less than 1.33 eV below the conduction-band bottom, its energy is below zero, so it would form until it had pushed the Fermi level back.", "Only the nearest neighbours are listed, so longer bonds may be left out. HSE06 often makes so wide a gap too narrow, by a few tenths of an eV or, in the widest, by over 2 eV, so levels may lie further from one edge or both than is given, and one just inside the true gap may be missed. The edges' error also passes into the formation energies of charged states, and of those with a shallow or localised carrier."], "on_the_method": {"known_error": "Twenty donors' levels were 0.15 eV from measured ones on average, but the seven deeper than 0.1 eV were 0.4 off and the worst 1.4; formation energies were 0.5 eV off for Schottky and Frenkel pairs, nearly all in halides, and a like calculation of neutral oxygen vacancies was 0.8 eV off."}}, "run_times": {"this_property": ["Our DFT code, r²SCAN single point (80 atoms, 12 k-points): 15 s on 16 vCPUs (AMD EPYC).", "Our DFT code, HSE06 single point with band energies (80 atoms, 9 k-points, bands at 1 k-point): 5.8 min on 32 vCPUs (AMD EPYC).", "Our DFT code, r²SCAN single point with band energies (80 atoms, 30 k-points, bands at 4 k-points): 22 s on 16 vCPUs (AMD EPYC).", "Our DFT code, r²SCAN DFPT Γ-point phonons, permittivity and Born charges with their ground state (80 atoms, 12 k-points, further k-points of its own for the field's response): 7.9 min on 16 vCPUs (AMD EPYC).", "pydefect, finite-size charge corrections, 14 runs: 2 s each on 4 vCPUs (Intel Xeon), summing to 28 s.", "Its runs, timed or not, include those on the perfect crystal, and any on an element, but not those behind its hull of competing phases."]}}